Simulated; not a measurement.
{"formula": "Mg4NiSn", "space_group": "Immm", "property": "plasma frequency and Fermi velocity", "method": {"name": "r²SCAN", "program": "The DFT code and BoltzTraP2 26.3.1", "known_error": "In our tests on 28 metals, its plasma frequencies missed the measured ones by 13% in the median and were mostly too high, most of all in the magnets Fe and FeSn, at 1.7 and 2.6 times the measured."}, "notes": ["BoltzTraP2 interpolated the bands from 965 irreducible k-points. The sums over the Fermi surface are at 300 K, without spin–orbit coupling. The plasma frequency is Drude's, unscreened. All electrons are taken to have one mean free path λ, which isn't calculated. Correlations that make electrons heavier are left out."], "values": {"plasma_frequency_eV": 3.13, "rms_fermi_velocity_1e5_m_per_s": 5.62, "resistivity_times_mean_free_path_1e-16_ohm_m2": 30.0, "lowest_plasma_frequency_eV": 2.76, "highest_plasma_frequency_eV": 3.62, "resistivity_times_mean_free_path_along_best_axis_1e-16_ohm_m2": 25.4, "resistivity_times_mean_free_path_along_worst_axis_1e-16_ohm_m2": 36.0}, "structure": {"cell": {"a": 5.058, "b": 7.122, "c": 13.59}, "sites": [["Mg", "4g", 0, 0.2893, 0], ["Mg", "4i", 0, 0, 0.1667], ["Mg", "8l", 0, 0.2607, 0.3714], ["Ni", "4e", 0.2791, 0, 0], ["Sn", "4j", 0.5, 0, 0.3148]], "relaxed_in": "r²SCAN", "starting_structure": "a calculated one from the Alexandria database"}, "ground_state": {"method": "r²SCAN", "program": "dft", "energy_above_hull_meV_per_atom": 41, "magnetic_order": "none"}, "notes_on_the_results": {"notes": ["The plasma frequency is 3.62 eV along c, 2.94 along b and 2.76 along a, with a root mean square of 3.13. On their own k-mesh, these sums have 0.24 states per eV and atom at the Fermi level.", "The resistivity times λ is 25.4 × 10⁻¹⁶ Ω m² along c, 30.3 along b and 36.0 along a, with a harmonic mean of 30.0."]}, "run_times": {"this_property": ["r²SCAN single point with band energies, 7 runs (12 atoms, 192 k-points): from 9 s (bands at 65 k-points) to 33 s (bands at 965 k-points) on 16 vCPUs (AMD EPYC), summing to 2.4 min.", "BoltzTraP2, band interpolation and Boltzmann transport, 4 runs (12 atoms, 5 bands): from 7 s (162 irreducible k-points) to 14 s (965 irreducible k-points) on 4 vCPUs (AMD EPYC), summing to 38 s.", "Together these used 41 vCPU-minutes."]}}